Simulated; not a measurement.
{"formula": "SnGe7Te8", "space_group": "R3m", "property": "surface energy and band edges", "of": {"face": "(0 1 -1 2)", "terminations": ["4 Ge, with Te at 0.12 Å beneath it as cut", "4 Te, with SnGe3 at 0.19 Å beneath it as cut"]}, "method": {"name": "r²SCAN+rVV10 on a slab", "program": "dft"}, "notes": ["The slab's two sides differ, so its energy and stress are their means, and any pair of numbers is in the order of the terminations.", "The slab is bare and stoichiometric. A learned potential (PET-OMat) chose its cut.", "The values leave out spin–orbit coupling.", "The remaining notes are on the crystal's structure and ground state.", "The ground state's two gaps alone don't show whether spin–orbit coupling has inverted the bands."], "caution": "Some of these results are doubtful; see the notes after them.", "structure": {"cell": {"a": 8.415, "c": 21.837}, "sites": [["Sn", "3a", 0, 0, 0], ["Ge", "3a", 0, 0, 0.4979], ["Ge", "9b", 0.1672, 0.8328, 0.3267], ["Ge", "9b", 0.1662, 0.8338, 0.8279], ["Te", "3a", 0, 0, 0.2611], ["Te", "3a", 0, 0, 0.7614], ["Te", "9b", 0.1619, 0.8381, 0.5923], ["Te", "9b", 0.1685, 0.8315, 0.0964]], "relaxed_in": "r²SCAN+rVV10", "starting_structure": "an ordered model of a disordered alloy, made by putting other elements into a structure from the Materials Project or the Crystallography Open Database and relaxing it with the learned potential PET-OMat", "slab": {"atoms": 48, "thickness_A": 18.2, "surface_cell": {"a": 8.42, "b": 8.75, "gamma": 90.0}}}, "values": {"mean_surface_energy_J_per_m2": null, "ionisation_energy_eV": null, "electron_affinity_eV": null}, "ground_state": {"method": "r²SCAN+rVV10", "program": "dft", "energy_above_hull_meV_per_atom": 30, "magnetic_order": "none"}, "notes_on_the_results": {"notes": ["As cut, the slab seems to have an electric field inside, from a polar cut or from charge that passes between its sides, and it wasn't relaxed. Another termination of this face needn't have one. Such a field tilts a slab's levels, and makes its energy depend on its thickness. So its figures are unreliable, and none is given as a value.", "The cut breaks 6.8 Ge–Te (2.81 to 3.13 Å) and 1.4 Sn–Te (3.23 Å) bonds per nm², besides 2.7 Ge–Te (3.27 to 3.28 Å) contacts, for the two new faces together.", "The remaining notes are on the crystal's structure and ground state.", "In r²SCAN+rVV10, a gap as narrow as this crystal's is often half the real one, or less."], "on_the_method": {"known_error": "None applies, since it gives no value."}}, "run_times": {"this_property": ["The learned potential PET-OMat, first guess at the structure, which DFT may not use (16 atoms): 10 s on 4 vCPUs (Intel Xeon).", "The learned potential PET-OMat, screening and relaxations of candidate slabs, 5 runs (at most 128 atoms): from 44 s (1 face) to 3.5 min (13 faces) on 16 vCPUs, summing to 7.8 min.", "r²SCAN+rVV10 single point, 29 runs: from 15 s (48 atoms, 4 k-points, cell with vacuum) to 6.6 min (96 atoms, 28 k-points, cell with vacuum) on 16 vCPUs, summing to 48 min.", "r²SCAN+rVV10 single point, 6 runs: from 32 s (16 atoms, 80 k-points) to 2.8 min (32 atoms, 40 k-points) on 4 vCPUs, summing to 8.1 min.", "r²SCAN+rVV10 relaxation in a fixed cell (48 atoms, 9 k-points, cell with vacuum, 5 steps): 6 s on one H100 GPU.", "r²SCAN+rVV10 relaxation in a fixed cell, 7 runs (cell with vacuum): from 58 s (48 atoms, 9 k-points, 5 steps) to 3.3 min (80 atoms, 9 k-points, 6 steps) on 16 vCPUs (AMD EPYC), summing to 14 min.", "r²SCAN+rVV10 single point with band energies, 4 runs (80 atoms, cell with vacuum): from 4.2 min (12 k-points, bands at 17 k-points) to 5.0 min (8 k-points, bands at 15 k-points) on 16 vCPUs, summing to 18 min.", "r²SCAN+rVV10 single point with band energies (16 atoms, 50 k-points, bands at 1 k-point): 17 s on 4 vCPUs (AMD EPYC).", "HSE06 single point with band energies (16 atoms, 50 k-points, bands at 3 k-points): 63 s on 16 vCPUs (AMD EPYC).", "HSE06 single point, 4 runs (48 atoms, 4 k-points, cell with vacuum): 31 to 87 min each on 32 vCPUs (AMD EPYC), summing to 4.2 h.", "Together these used 158 vCPU-hours and 6 s of an H100.", "These runs were for 9 cuts of its faces together."]}}